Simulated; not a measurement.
{"formula": "Hf4Co3Rh", "space_group": "R-3m", "property": "magnetic ground state among collinear orders", "method": {"name": "r²SCAN", "program": "dft", "known_error": "On metals of V to Ni other than oxides and halides in our tests, it told rightly whether a magnet has a net moment or is an antiferromagnet in 82 of 96, made strong magnets' net moments 14% too large on average, and gave moments to 13 of 22 that have no magnetic order. Its competing phases and elements may have used any of our builds. Put on one zero, their energies agreed within 0.13 meV per atom in nine of ten, but about one magnetic run in fifty ended in another state."}, "notes": ["The moments are spins alone, and a site's is that within a sphere whose radius is about 0.4 of its atom's shortest bond.", "A label such as Hf1 counts that element's sites, in the structure's order.", "The values with spin–orbit coupling rest on a further run, with no atom moved and the spins started along c. All the others leave it out.", "The polarisation is averaged over about 0.1 eV.", "Moments that are too large can reverse the polarisation's sign, as they do in iron.", "r²SCAN puts the magnetic metals Cr, Fe and Co too low in energy beside many of their compounds, so one that has been made can seem unstable, most of all where that element is among its competing phases.", "In our tests r²SCAN made most magnetic metals' net moments too large, a few by over half. A weak moment can be several times too large, and even a large one may not be real."], "caution": "Some of these results are doubtful; see the notes after them.", "values": {"magnetic_order": "ferromagnetic", "kind_of_order_is_decided_in_this_method": true, "net_moment_μB_per_formula_unit": 3.74, "magnetisation_T": 0.33, "site_moments_μB": {"Hf1": -0.08, "Hf2": -0.12, "Co1": 1.53, "Co2": 1.52, "Rh": 0.33}, "spin_polarisation_at_fermi_level_percent": 56, "with_spin_orbit": {"sizes_of_spin_moments_μB": {"Co": 1.53, "Rh": 0.33}, "net_spin_moment_μB_per_formula_unit": 3.82}, "without_it_on_the_same_k_points": {"sizes_of_spin_moments_μB": {"Co": 1.53, "Rh": 0.33}, "net_spin_moment_μB_per_formula_unit": 3.76}, "list_of_orders": [{"order": "parallel spins", "energy_meV_per_magnetic_atom": 0}, {"order": "spins opposed in none of the Co1–Co2 pairs at 3.19 Å and all of the Co2–Co2 pairs at 4.54 Å", "energy_meV_per_magnetic_atom": 39}, {"order": "spins opposed in 1/6 of the Co1–Co2 pairs at 3.19 Å and 1/3 of the Co2–Co2 pairs at 4.54 Å", "energy_meV_per_magnetic_atom": 41}, {"order": "spins opposed in all of the Co1–Co2 pairs at 3.19 Å and none of the Co2–Co2 pairs at 4.54 Å", "energy_meV_per_magnetic_atom": 97}]}, "structure": {"cell": {"a": 4.517, "c": 22.161}, "sites": [["Hf", "6c", 0, 0, 0.1232], ["Hf", "6c", 0, 0, 0.373], ["Co", "3a", 0, 0, 0], ["Co", "6c", 0, 0, 0.2504], ["Rh", "3b", 0, 0, 0.5]], "relaxed_in": "r²SCAN", "starting_structure": "a calculated one from the Alexandria database"}, "ground_state": {"method": "r²SCAN", "program": "dft", "energy_above_hull_meV_per_atom": 19}, "notes_on_the_results": {"notes": ["By their coarse meshes of k-points, the list's energies can be several meV off.", "This is the lowest state found from 13 collinear starts. The list's distances and energies, per Co, are from rougher runs with fewer k-points, on the structure relaxed from parallel spins. With the two compared states relaxed and with the full k-points, the best other state of short period lies 35 meV per Co higher. An order that turns over less often, as with two layers up and two down, or unevenly, as with one spin in four, lies closer to parallel spins, at +31 meV per Co with the full k-points, but isn't counted as the best other state. The list leaves out further states, from +60 up."]}}